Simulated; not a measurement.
{"formula": "La6CoNiIn2", "space_group": "P-1", "property": "relaxed structure and formation energy", "method": {"name": "r²SCAN", "program": "dft", "known_error": "On alloys and other crystals with few anions or none in our tests, it missed measured formation enthalpies by 0.05 eV per atom and volumes by 1.5% on average. Its competing phases and elements may have used any of our builds. Put on one zero, their energies agreed within 0.13 meV per atom in nine of ten, but about one magnetic run in fifty ended in another state."}, "notes": ["A learned potential took the relaxation's first steps, and DFT finished it. No distortion of lower symmetry was looked for, except any that an order of spins or orbitals brings, so the crystal may be unstable against one.", "The hull is built from a list of measured and predicted phases of these elements, in the same method. Most of those were relaxed by a learned potential and then loosely by DFT, which in a few left the potential's cell as it was.", "In our tests the cohesive energies of 22 transition metals missed by 0.4 eV per atom on average, and a compound carries its elements' errors in proportion.", "The states at the Fermi level are averaged over about 0.1 eV.", "A label such as La1 counts that element's sites, in the structure's order.", "Our list of phases has no other structure of this formula, so none was compared.", "r²SCAN puts the magnetic metals Cr, Fe and Co too low in energy beside many of their compounds, so one that has been made can seem unstable, most of all where that element is among its competing phases. In our tests, the formation energies of CoSb, Co₂P, Zr₂Co, HfCo₂, FeGe, FeSi and Cr₃Si lay about 0.1 to 0.2 eV per atom above measured ones, but those of Pt's alloys with Cr or Fe (CrPt₃, FePt, FePt₃ and Fe₃Pt) lay about as far below."], "values": {"formation_energy_eV_per_atom": -0.324, "energy_above_hull_meV_per_atom": 58, "cohesive_energy_eV_per_atom": 4.1, "band_gap_eV": 0.0, "states_at_fermi_level_per_eV_per_atom": 0.79, "unenhanced_sommerfeld_coefficient_mJ_per_K2_per_mol_of_atoms": 1.86, "density_g_per_cm3": 6.37, "volume_Å3_per_atom": 30.79, "magnetic_order": "none", "dimensions_of_bonding": 3, "is_polar": false, "nearest_neighbours_Å": {"La–Co": 2.55, "La–Ni": 2.65, "La–In": 3.44}, "neighbours": {"La1": "1 Co at 2.55 Å, 1 Ni at 2.78 Å (Co–La–Ni 166°), 4 In at 3.47 to 4.13 Å and 8 La at 3.59 to 3.96 Å", "La2": "1 Ni at 2.65 Å, 1 Co at 2.88 Å (Ni–La–Co 166°), 4 In at 3.44 to 4.05 Å and 8 La at 3.78 to 3.90 Å", "La3": "1 Co at 2.55 Å, 1 Ni at 2.79 Å (Co–La–Ni 166°), 4 In at 3.50 to 4.22 Å and 8 La at 3.59 to 3.96 Å", "Co": "6 La (4 at 2.55 and 2 at 2.88 Å) [octahedron, uneven bonds]", "Ni": "6 La (2 at 2.65, 2 at 2.78 and 2 at 2.79 Å) [octahedron]", "In": "12 La at 3.44 to 4.22 Å"}, "lowest_mixture_of_other_formulas": [{"formula": "La8NiIn3", "space_group": "P6_3mc", "share_of_atoms": 0.776, "formation_energy_eV_per_atom": -0.447, "structure_is_by_analogy": true}, {"formula": "La12Ni6In", "space_group": "Im-3", "share_of_atoms": 0.112, "formation_energy_eV_per_atom": -0.293, "structure_is_by_analogy": true}, {"formula": "LaCo13", "space_group": "Fm-3c", "share_of_atoms": 0.091, "formation_energy_eV_per_atom": -0.012, "structure_is_from": "the Materials Project"}, {"formula": "LaCo3", "space_group": "R-3m", "share_of_atoms": 0.021, "formation_energy_eV_per_atom": -0.036, "structure_is_from": "Alexandria"}], "energy_above_that_mixture_meV_per_atom": 58}, "structure": {"cell": {"a": 7.487, "b": 7.494, "c": 7.665, "alpha": 59.58, "beta": 61.19, "gamma": 89.86}, "sites": [["La", "2i", 0.1962, 0.7163, 0.0489], ["La", "2i", 0.2618, 0.2143, 0.4797], ["La", "2i", 0.2792, 0.2415, 0.9566], ["Co", "1a", 0, 0, 0], ["Ni", "1e", 0.5, 0.5, 0], ["In", "2i", 0.2537, 0.7465, 0.4959]], "relaxed_in": "r²SCAN", "before_relaxation": {"source": "a calculated one from the Alexandria database", "space_group": "P-1", "cell": {"a": 7.506, "b": 7.51, "c": 7.66, "alpha": 60.69, "beta": 60.85, "gamma": 89.91}, "sites": [["La", "2i", 0.1882, 0.6997, 0.0145], ["La", "2i", 0.2562, 0.2427, 0.4978], ["La", "2i", 0.2949, 0.197, 0.9978], ["Co", "1a", 0, 0, 0], ["Ni", "1e", 0.5, 0.5, 0], ["In", "2i", 0.2503, 0.7495, 0.5006]]}}, "notes_on_the_results": {"notes": ["The formation energy is relative to double hcp La, ferromagnetic fcc Co (lower in r²SCAN than its usual form), ferromagnetic fcc Ni and tetragonal In.", "No lower state came from starting with parallel or opposed spins."]}, "run_times": {"relaxation_and_ground_state": ["The learned potential PET-OMat, first guess at the structure, which DFT may not use (10 atoms): 9 s on 4 vCPUs (AMD EPYC).", "r²SCAN single point (10 atoms, 3×3×3 k-mesh, spin-polarised): 47 s on 4 vCPUs (AMD EPYC).", "r²SCAN single point, 13 runs (10 atoms): from 16 s (180 k-points, light settings) to 46 s (180 k-points, spin-polarised, light settings) on 16 vCPUs (AMD EPYC), summing to 6.0 min.", "r²SCAN relaxation (10 atoms, 5×5×5 k-mesh, 11 steps): 43 s on 16 vCPUs (AMD EPYC).", "r²SCAN single point with band energies (10 atoms, 180 k-points, bands at 421 k-points): 33 s on 16 vCPUs (AMD EPYC).", "Together these used 2.0 vCPU-hours."]}}